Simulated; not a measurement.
{"title": "Further dissociation, on bare Mo(110): first AlMe₃ monomer dissociates at its bond to Me; then the fragment gives Me to the face; and in this step the fragment gives Me to the face", "sort": "further dissociation", "process": "Steps of this sort occur in chemical vapour and atomic layer deposition. These molecules and this surface are one of many combinations that were calculated for comparison, and need not be a working process.", "equation": "AlMe* → Al* + Me*", "notation": "A star marks what is bound to the surface. Me is methyl.", "surface": "bare Mo(110), carrying the product of AlMe₃ → AlMe₂* + Me*, and then of AlMe₂* → AlMe* + Me*. Its Al atom is bonded to four Mo of the face's own", "molecules": ["AlMe₃, trimethylaluminium (TMA)"], "series": [{"series": "on several surfaces: first AlMe₃ monomer dissociates at its bond to Me; then the fragment gives Me to the face; and in this step the fragment gives Me to the face", "what_changes": "the surface", "here": "bare Mo(110)"}, {"series": "on bare Mo(110): AlMe₃ monomer loses one Me after another, the first as it arrives from the gas", "what_changes": "the number of ligands already lost", "here": 2}], "method": {"slab": "The slab was cut from the bulk crystal, with 4 atomic layers. The lowest 2 are held at the bulk's places. The cell has r²SCAN+rVV10's own lattice constants. For this record DFT relaxed all but the 32 held atoms of the slab's 77 (AlMo₆₄C₃H₉), in a periodic cell of 10.89 by 10.89 Å at 109° (1.12 nm²) that is 25 Å high.", "dft": "Plane-wave PAW DFT in our DFT code, with a cutoff of 510 eV (around which the plane waves fade out), a 3×3 mesh of k-points centred on Γ, Gaussian smearing of 0.2 eV and a dipole correction. Structures were converged on r²SCAN+rVV10's own forces, to 0.03 eV/Å unless a doubt says otherwise, by our optimiser, in which a learned potential only chooses the next point. Each energy is then a single point with a search for lower electronic states, magnetic ones included. The values in rev-vdW-DF2 and RPBE are such single points on r²SCAN+rVV10's structures, and not those methods' own minima or saddles. RPBE has no dispersion term, so can put a state that dispersion binds, as it does a large adsorbed molecule, far too high.", "search": "Paths were searched with the potential PET-MAD (PET-MAD-S 1.6, learned from r²SCAN without spin), with D3(BJ) added. From 3 choices of reacting atoms it relaxed 209 poses with the bonds half made, tried to climb from 25 of them to saddles, and drove the bonds from 20 other starts, and found 33 paths, repeats included. The choices were of these sorts: towards a Mo atom bonded to one Al, one C and ten Mo; towards a Mo atom bonded to one Al and ten Mo. A second learned potential made 137 further searches for saddles. The path that is given began as the second potential's proposal. 8 of the lowest paths were then tried in DFT. The record gives one that runs downhill from the gas if there is one, and otherwise the lowest, preferring those without side reactions. Each saddle has a negative curvature in DFT, and was followed down on both sides. A lower path, or another reaction altogether, may exist.", "zero_point_terms": "They are harmonic, from the vibrations of 10 atoms at and around the reacting bonds, with all the others held. Each is for r²SCAN+rVV10's own states, and needn't suit a method whose value is between others.", "warnings": "The optimiser's points go through the program's interface for dynamics, which can warn of a trajectory's energy whenever the search jumps to an unrelated structure. A real change of electronic state at a given structure shows against its single point, and is then listed as a doubt."}, "known_errors": ["This sort of step hasn't been checked against measurements. Where 17 of our saddles' energies from the gas were set against experiments, mostly for small molecules on silicon and metals, r²SCAN+rVV10 was off by 0.38 eV on average (70% of their mean size), and too low in 16. On the same structures the error was 0.30 eV (55%) in rev-vdW-DF2, 0.28 eV (51%) in RPBE.", "In 97 random steps of this kind, searched with one potential, a second search with twice the tries found a path more than 0.1 eV lower, or one with no barrier, in 16, where barriers averaged 0.9 eV. Three slower ones hadn't ended, and neither search can find a mechanism that wasn't among its routes.", "On our structures, mostly of non-metals, VASP's single points repeated 133 of r²SCAN+rVV10's barriers to 0.008 eV on average (1% of their mean size), and 159 reaction energies to 0.012 eV (1%). A finer k-mesh moved such values by under 0.01 eV on average (under 1%), and by 0.17 eV at most.", "Energies are electronic ones, extrapolated to no smearing, with no zero-point, thermal or entropy terms and no spin–orbit coupling. They hold for this slab and coverage, and the slab's size wasn't varied for this case."], "reacting_bonds": {"site_and_mechanism": "towards a Mo atom bonded to one Al, one C and ten Mo", "bonds_to_break": ["Al65–C74"], "pairs_that_the_search_drew_together": ["C74–Mo52"]}, "outcome": "One saddle was found on the path.", "values": [{"quantity": "barrier", "definition": "The energy of the saddle less that of the surface before the step.", "eV": {"r²SCAN+rVV10": 0.75, "rev-vdW-DF2": 0.73, "RPBE": 1.06}, "agreement": "The slab's 2 methods with dispersion span 0.02 eV, or 3% of r²SCAN+rVV10's value.", "zero_point_term_to_add_eV": {"r²SCAN+rVV10": -0.02}}, {"quantity": "reverse barrier", "definition": "The energy of the saddle less that of the path's end.", "eV": null, "withheld_because": ["The path's end isn't the equation's product, since Al65–C74 formed again as it relaxed."]}, {"quantity": "reaction energy", "definition": "The energy of the path's end less that of the surface before the step. It's negative where the step releases energy. The product is the minimum in which this path ends, and may not be the lowest.", "eV": null, "withheld_because": ["The path's end isn't the equation's product, since Al65–C74 formed again as it relaxed."]}, {"quantity": "reaction energy to the lowest product found", "definition": "The same equation's energy, to the lowest product of a separate search over sites and conformers, which a learned potential proposed and DFT relaxed. No path to that product was calculated. This case's series take this value. Its route or site, before it relaxed: towards a Mo atom bonded to one Al, one C and ten Mo. In it Al65 is bonded to Mo51, Mo62, Mo50 and Mo63; C74 is bonded to H76, H77, H75, Mo63, Mo59 and Mo64.", "eV": {"r²SCAN+rVV10": -0.11, "rev-vdW-DF2": -0.1, "RPBE": 0.31}, "agreement": "The slab's 2 methods with dispersion agree on the sign, and span 0.01 eV, or 9% of r²SCAN+rVV10's value. RPBE, without dispersion, has the opposite sign to r²SCAN+rVV10."}], "rate_constants": {"about": "log₁₀ of rates in s⁻¹ over one saddle at one site, by harmonic transition-state theory. Each takes its method's energies, and r²SCAN+rVV10's quantum vibrations of the atoms that the zero-point terms cover, with those under 50 cm⁻¹ raised to that. The spread is that of the methods with dispersion. It isn't the whole error, since tunnelling, other paths, anharmonic motion and the other atoms' entropy are left out. None is given where a barrier is too low for the theory, or from a molecule that the method binds by under 3kT. They haven't been checked against measurements, and aren't rates of growth or etching.", "tables": [{"of": "From the surface before the step over the saddle.", "rates": [{"celsius": 100, "log10_per_second": {"r²SCAN+rVV10": 1.8, "rev-vdW-DF2": 2.2, "RPBE": -2.4}, "spread_in_decades": 0.4}, {"celsius": 200, "log10_per_second": {"r²SCAN+rVV10": 3.9, "rev-vdW-DF2": 4.2, "RPBE": 0.6}, "spread_in_decades": 0.3}, {"celsius": 300, "log10_per_second": {"r²SCAN+rVV10": 5.2, "rev-vdW-DF2": 5.5, "RPBE": 2.5}, "spread_in_decades": 0.3}, {"celsius": 400, "log10_per_second": {"r²SCAN+rVV10": 6.2, "rev-vdW-DF2": 6.4, "RPBE": 3.9}, "spread_in_decades": 0.2}]}]}, "states": {"about": "All of these are r²SCAN+rVV10's, unless a key names another method. An atom's number is its place in the cell, and a bonded neighbour is any atom within about 1.3 times the sum of the covalent radii, which at a saddle can be a mere contact. Energies count from the surface before the step, with any arriving gas far away. An imaginary wavenumber is from DFT's curvature along a direction that the optimiser's model gave, so its size is a lower limit. Stiff vibrations are the harmonic ones above 1300 cm⁻¹, of the atoms around the reacting bonds alone. A d band's centre is taken from 10 eV below the Fermi level to 5 eV above. The dipole is the whole cell's, and is positive where its positive end is on top.", "in_order": [{"state": "the surface before the step", "is": "a minimum", "energy_eV": 0.0, "lengths_Å": {"Al65–C74": 1.96, "C74–Mo52": 4.26}, "stiff_vibrations_per_cm": [1440, 1440, 2440, 3012, 3088, 3096], "bonded_neighbours_Å": {"Mo52": "H68 2.12, C66 2.43, Al65 2.68, 10 Mo at 2.70 to 3.25", "Al65": "C74 1.96, Mo63 2.57, Mo52 2.68, Mo51 2.87, Mo64 3.07", "C74": "H75 1.09, H76 1.09, H77 1.09, Al65 1.96"}, "bader_charges_e": {"Mo52": -0.09, "Al65": 1.36, "C74": -0.75}, "work_function_eV": 4.22, "d_band_centres_from_the_fermi_level_eV": {"Mo52": -0.47}, "dipole_e_Å": 0.38}, {"state": "the path's start", "is": "a minimum", "energy_eV": 0.01, "lengths_Å": {"Al65–C74": 1.96, "C74–Mo52": 4.34}, "other_bonds_since_the_reactants": "Mo54–C66 formed, and Mo52–C66 and Mo52–H68 parted"}, {"state": "the saddle", "is": "a saddle", "energy_eV": 0.75, "lengths_Å": {"Al65–C74": 2.14, "C74–Mo52": 2.42}, "imaginary_wavenumber_per_cm": 72, "stiff_vibrations_per_cm": [1369, 1397, 2700, 2781, 2794, 3100], "bonded_neighbours_Å": {"Mo52": "C74 2.42, Al65 2.53, 10 Mo at 2.65 to 3.26", "Al65": "C74 2.14, Mo63 2.52, Mo52 2.53, Mo51 2.90, Mo64 2.94", "C74": "H77 1.09, H76 1.11, H75 1.13, Al65 2.14, Mo52 2.42"}, "bader_charges_e": {"Mo52": -0.04, "Al65": 0.82, "C74": -0.66}, "work_function_eV": 3.85, "dipole_e_Å": 0.6, "other_bonds_since_the_reactants": "Mo54–C66 formed, and Mo52–C66 and Mo52–H68 parted"}, {"state": "the path's end", "is": "a minimum", "lengths_Å": {"Al65–C74": 2.28, "C74–Mo52": 2.35}, "stiff_vibrations_per_cm": [1377, 1426, 2524, 2667, 2796, 3067], "bonded_neighbours_Å": {"Mo52": "C74 2.35, Al65 2.54, 10 Mo at 2.64 to 3.27", "Al65": "C74 2.28, Mo63 2.54, Mo52 2.54, Mo51 2.90, Mo64 2.94", "C74": "H77 1.09, H75 1.13, H76 1.14, Al65 2.28, Mo52 2.35, Mo56 2.65"}, "bader_charges_e": {"Mo52": -0.06, "Al65": 0.73, "C74": -0.59}, "work_function_eV": 3.9, "dipole_e_Å": 0.57, "other_bonds_since_the_reactants": "Mo54–C66, Mo56–C74 and Mo56–H76 formed, and Mo52–C66 and Mo52–H68 parted"}]}, "structures": {"about": "Positions in Å of the reacting groups and the atoms that hold them, with the vacuum along +z. The slab is periodic in its plane, so two bonded atoms may be printed a cell apart. The minima and saddles are r²SCAN+rVV10's.", "the path's start": "Mo51 5.42 0.02 12.65; Mo52 4.56 2.59 12.57; Mo56 7.28 2.56 12.59; Mo63 2.68 -0.03 12.57; Mo64 1.88 2.52 12.70; Al65 3.72 1.20 14.66; C74 3.69 1.29 16.61; H75 3.97 0.32 17.04; H76 4.41 2.03 16.98; H77 2.70 1.55 16.99", "the saddle": "Mo51 5.43 -0.06 12.57; Mo52 4.57 2.62 12.63; Mo56 7.29 2.55 12.62; Mo63 2.68 -0.03 12.60; Mo64 1.85 2.55 12.71; Al65 3.71 1.20 14.54; C74 5.36 2.52 14.92; H75 5.20 1.83 15.80; H76 6.45 2.38 14.83; H77 5.16 3.51 15.34", "the path's end": "Mo51 5.43 -0.07 12.57; Mo52 4.58 2.64 12.62; Mo56 7.26 2.53 12.65; Mo63 2.69 -0.02 12.60; Mo64 1.85 2.55 12.72; Al65 3.73 1.22 14.54; C74 5.60 2.52 14.73; H75 5.48 1.74 15.53; H76 6.74 2.41 14.69; H77 5.42 3.46 15.25"}, "run_times": ["search for the lowest product with the learned potential PET-MAD and D3(BJ), 3 runs (77 atoms): 182 to 330 s each on 16 vCPUs (AMD EPYC).", "first guesses at the step's saddles with the learned potential PET-MAD and D3(BJ), 3 runs (77 atoms): 197 to 294 s each on 16 vCPUs (AMD EPYC, Intel Xeon).", "relaxations with a learned potential, and not DFT, 3 runs (77 atoms): 14 to 25 s each on one shared H100.", "checks of the proposed structures with the learned potential PET-MAD and D3(BJ), 4 runs (77 atoms): 22 to 56 s each on 8 vCPUs (AMD EPYC).", "r²SCAN+rVV10 relaxation in our DFT code, with the learned potential PET-MAD choosing the steps, 13 runs (64 to 77 atoms): 116 to 339 s each on 16 vCPUs (AMD EPYC, Intel Xeon).", "r²SCAN+rVV10 single point in our DFT code, with a search for lower electronic states, 16 runs (64 to 77 atoms): 494 to 1,941 s each on 16 vCPUs (AMD EPYC, Intel Xeon).", "r²SCAN+rVV10 relaxation of a molecule in our DFT code, with the learned potential PET-MAD choosing the steps (13 atoms): 20 s on 8 vCPUs (AMD EPYC).", "r²SCAN+rVV10 single point of a molecule in our DFT code, with a search for lower electronic states (13 atoms): 33 s on 8 vCPUs (AMD EPYC).", "search for the step's paths with the learned potential PET-MAD and D3(BJ) (77 atoms): 2,358 s on 16 vCPUs (AMD EPYC).", "searches for saddles and their ends with a learned potential, and not DFT, 3 runs (77 atoms): 13 to 159 s each on one shared H100.", "turning groups about their bonds, with no energies: 3 s on 4 vCPUs (Intel Xeon).", "r²SCAN+rVV10 search for saddles and their ends in our DFT code, with the learned potential PET-MAD choosing the steps (77 atoms): 3,638 s on 16 vCPUs (AMD EPYC).", "rev-vdW-DF2 single point in our DFT code, with a search for lower electronic states, 2 runs (77 atoms): 314 to 480 s each on 16 vCPUs (AMD EPYC).", "RPBE single point in our DFT code, with a search for lower electronic states, 2 runs (77 atoms): 395 to 683 s each on 16 vCPUs (Intel Xeon).", "rev-vdW-DF2 single points on 2 structures in our DFT code, with a search for lower electronic states (77 atoms): 562 s on 16 vCPUs (AMD EPYC).", "RPBE single points on 2 structures in our DFT code, with a search for lower electronic states (77 atoms): 1,538 s on 16 vCPUs (Intel Xeon).", "r²SCAN+rVV10 force constants by finite differences in our DFT code, 3 runs (77 atoms): 2,175 to 2,913 s each on 16 vCPUs (AMD EPYC, Intel Xeon)."]}